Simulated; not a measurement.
{"formula": "YSnBi", "space_group": "Cmcm", "property": "plasma frequency and Fermi velocity", "method": {"name": "r²SCAN+rVV10", "program": "The DFT code and BoltzTraP2 26.3.1", "known_error": "In our tests on 28 metals, its plasma frequencies missed the measured ones by 13% in the median and were mostly too high, most of all in the magnets Fe and FeSn, at 1.7 and 2.6 times the measured."}, "notes": ["BoltzTraP2 interpolated the bands from 1452 irreducible k-points. The sums over the Fermi surface are at 300 K, without spin–orbit coupling. The plasma frequency is Drude's, unscreened. All electrons are taken to have one mean free path λ, which isn't calculated. Correlations that make electrons heavier are left out."], "values": {"plasma_frequency_eV": 5.38, "rms_fermi_velocity_1e5_m_per_s": 9.8, "resistivity_times_mean_free_path_1e-16_ohm_m2": 18.5, "lowest_plasma_frequency_eV": 2.77, "highest_plasma_frequency_eV": 6.47, "resistivity_times_mean_free_path_along_best_axis_1e-16_ohm_m2": 13.9, "resistivity_times_mean_free_path_along_worst_axis_1e-16_ohm_m2": 49.7}, "structure": {"cell": {"a": 4.528, "b": 16.796, "c": 4.39}, "sites": [["Y", "4c", 0, 0.1006, 0.25], ["Sn", "4c", 0, 0.4419, 0.25], ["Bi", "4c", 0, 0.7486, 0.25]], "relaxed_in": "r²SCAN+rVV10", "starting_structure": "a calculated one from the Alexandria database"}, "ground_state": {"method": "r²SCAN+rVV10", "program": "dft", "energy_above_hull_meV_per_atom": 62, "magnetic_order": "none"}, "notes_on_the_results": {"notes": ["The plasma frequency is 6.47 eV along a, 6.11 along c and 2.77 along b, with a root mean square of 5.38. On their own k-mesh, these sums have 0.32 states per eV and atom at the Fermi level.", "The resistivity times λ is 13.9 × 10⁻¹⁶ Ω m² along a, 14.2 along c and 49.7 along b, with a harmonic mean of 18.5."]}, "run_times": {"this_property": ["r²SCAN+rVV10 single point with band energies (6 atoms, 280 k-points, bands at 88 k-points): 17 s on 4 vCPUs (AMD EPYC).", "r²SCAN+rVV10 single point with band energies, 6 runs (6 atoms, 280 k-points): from 11 s (bands at 216 k-points) to 26 s (bands at 1,452 k-points) on 16 vCPUs (AMD EPYC), summing to 89 s.", "BoltzTraP2, band interpolation and Boltzmann transport, 4 runs (6 atoms, 4 bands): from 7 s (88 irreducible k-points) to 22 s (1,452 irreducible k-points) on 4 vCPUs (AMD EPYC), summing to 55 s.", "Together these used 29 vCPU-minutes."]}}